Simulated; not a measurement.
{"formula": "SrPtTeO6", "space_group": "P312", "property": "phonon spectrum", "method": {"name": "harmonic phonons by finite displacements in r²SCAN", "program": "The DFT code for the forces and phonopy 4.13 for the interpolation, with our own scripts for the force constants and sums", "known_error": "In our tests of r²SCAN on insulators without moments, the highest optical frequency at Γ, without any longitudinal shift, was typically 1.3% from the measured one (91 crystals) and the entropy at 298 K 1.2% (62), with nine in ten within about 6 and 4%, but one soft polar mode was 30% too low."}, "notes": ["The force constants are from frozen waves at 4 distinct wavevectors, on a superlattice that is at least 10 Å across.", "The LO–TO splitting is from Born charges and ε∞ found by perturbation theory with r²SCAN.", "The optical frequencies at Γ are without the shift of the longitudinal modes.", "The sums over the modes are given whether or not the crystal survives to each temperature, and leave out anharmonicity and thermal expansion.", "An instability between the calculated wavevectors could be missed, as could a weak one to a uniform strain.", "The Debye temperature is that of a Debye spectrum with the same mean frequency, and can lie far from the usual one, which rests on the sound waves.", "The dispersion's lines are in the reciprocal axes of the conventional cell, and run from Γ up to the wave that doubles the primitive cell. A point with * is interpolated, which is least sure for the lowest branches, and can make a real mode imaginary. At ζ = 0 the longitudinal modes have their shift for that direction.", "The values leave out spin–orbit coupling.", "The remaining notes are on the crystal's structure and ground state.", "In our tests on compounds of Rh, Ir, Pd, Pt or Au with oxygen or a halogen, the gap in r²SCAN was typically 30 to 50% narrower than HSE06's, which may itself be too wide."], "values": {"has_imaginary_modes": false, "highest_frequency_cm-1": 689, "optical_frequencies_at_gamma_cm-1": [126, 126, 138, 186, 227, 227, 257, 296, 296, 322, 322, 327, 505, 505, 552, 580, 580, 591, 591, 594, 616, 667, 667, 676], "highest_longitudinal_frequency_at_gamma_cm-1": 684, "frequencies_at_zone_boundary_cm-1": {"A": [57, 57, 86, 112, 112, 186, 190, 217, 217, 259, 294, 294, 319, 328, 328, 507, 507, 555, 587, 587, 592, 592, 592, 661, 661, 676, 683], "L": [58, 74, 112, 117, 133, 144, 182, 201, 230, 245, 257, 288, 300, 339, 363, 510, 528, 541, 590, 601, 603, 608, 615, 618, 656, 669, 678], "M": [66, 83, 105, 122, 122, 144, 186, 198, 233, 251, 264, 287, 295, 334, 362, 510, 526, 550, 592, 593, 600, 604, 617, 629, 658, 666, 684]}, "dispersion_cm-1": {"(ζ, 0, 0)": {"ζ = 0": [0, 0, 0, 126, 138, 140, 186, 227, 229, 257, 296, 298, 322, 327, 334, 505, 552, 565, 580, 591, 591, 594, 616, 631, 667, 676, 684], "ζ = 1/4*": [37, 57, 107, 115, 135, 140, 165, 225, 228, 257, 272, 295, 311, 330, 351, 507, 534, 557, 583, 591, 600, 604, 612, 632, 666, 667, 685], "ζ = 1/2": [66, 83, 105, 122, 122, 144, 186, 198, 233, 251, 264, 287, 295, 334, 362, 510, 526, 550, 592, 593, 600, 604, 617, 629, 658, 666, 684]}, "(ζ, ζ, 0)": {"ζ = 0": [0, 0, 0, 126, 138, 140, 186, 227, 229, 257, 296, 298, 322, 327, 334, 505, 552, 565, 580, 591, 591, 594, 616, 631, 667, 676, 684], "ζ = 1/3*": [86, 97, 113, 114, 116, 144, 188, 196, 204, 263, 264, 292, 308, 322, 366, 510, 522, 553, 575, 591, 599, 619, 622, 625, 655, 672, 678], "ζ = 1/2": [66, 83, 105, 122, 122, 144, 186, 198, 233, 251, 264, 287, 295, 334, 362, 510, 526, 550, 592, 593, 600, 604, 617, 629, 658, 666, 684]}, "(0, 0, ζ)": {"ζ = 0": [0, 0, 0, 126, 126, 175, 192, 227, 227, 261, 296, 296, 322, 322, 327, 505, 505, 552, 580, 580, 591, 591, 594, 667, 667, 676, 684], "ζ = 1/4*": [38, 38, 59, 118, 122, 179, 193, 221, 224, 259, 295, 295, 323, 325, 326, 506, 507, 554, 582, 585, 591, 592, 593, 664, 665, 676, 684], "ζ = 1/2": [57, 57, 86, 112, 112, 186, 190, 217, 217, 259, 294, 294, 319, 328, 328, 507, 507, 555, 587, 587, 592, 592, 592, 661, 661, 676, 683]}}, "density_of_states": {"bin_width_cm-1": 40, "percent_of_modes": [0, 5, 8, 8, 4, 7, 7, 8, 6, 2, 0, 0, 4, 7, 10, 12, 10, 2]}, "mean_frequency_cm-1": 380, "mean_frequency_by_element_cm-1": {"Sr": 132, "Pt": 201, "Te": 254, "O": 473}, "debye_temperature_of_the_mean_frequency_K": 730, "widest_gap_cm-1": 136, "branch_groups": [{"branches": 9, "range_cm-1": [0, 233], "kinetic_energy_percent": {"Sr": 32, "O": 28, "Pt": 23, "Te": 16}}, {"branches": 6, "range_cm-1": [243, 369], "kinetic_energy_percent": {"O": 69, "Te": 19}}, {"branches": 3, "range_cm-1": [505, 565], "kinetic_energy_percent": {"O": 93}}, {"branches": 9, "range_cm-1": [575, 689], "kinetic_energy_percent": {"O": 94}}], "zero_point_energy_meV_per_atom": 70.8, "vibrational_free_energy_meV_per_atom": {"50 K": 71, "100 K": 69, "200 K": 60, "298 K": 43, "600 K": -41, "1000 K": -208}, "vibrational_entropy_J_per_K_mol_atoms": {"50 K": 1.6, "100 K": 5.2, "200 K": 12.6, "298 K": 19.1, "600 K": 33.8, "1000 K": 45.9}, "isochoric_heat_capacity_J_per_K_mol_atoms": {"50 K": 3.2, "100 K": 7.6, "200 K": 14.2, "298 K": 18.4, "600 K": 22.9, "1000 K": 24.2}, "isochoric_specific_heat_at_298_K_J_per_g_K": 0.327, "mean_on_site_force_constant_N_per_m": {"Sr": 102, "Pt": 717, "Te": 695, "O": 241}, "rms_displacement_along_one_axis_at_298_K_Å": {"Sr": 0.084, "Pt": 0.063, "Te": 0.064, "O": 0.088}, "rms_displacement_along_one_axis_at_0_K_Å": {"Sr": 0.04, "Pt": 0.027, "Te": 0.029, "O": 0.055}, "rms_displacement_by_axis_at_298_K_Å": {"Sr": {"c": 0.075, "perpendicular to c": 0.088}, "Pt": {"c": 0.075, "perpendicular to c": 0.056}, "Te": {"c": 0.076, "perpendicular to c": 0.057}, "O": {"c": 0.096, "perpendicular to c": 0.083}}}, "structure": {"cell": {"a": 5.232, "c": 5.404}, "sites": [["Sr", "1a", 0, 0, 0], ["Pt", "1d", "1/3", "2/3", 0.5], ["Te", "1f", "2/3", "1/3", 0.5], ["O", "6l", 0.3734, 0.01, 0.6998]], "relaxed_in": "r²SCAN", "starting_structure": "a calculated one, made by putting other elements into a structure from the Materials Project or the Crystallography Open Database and relaxing it with the learned potential PET-OMat"}, "ground_state": {"method": "r²SCAN", "program": "dft", "energy_above_hull_meV_per_atom": 0, "magnetic_order": "none"}, "notes_on_the_results": {"notes": ["The zone's boundary is listed only where a wave doubles the cell. The softest mode there has 48% of its kinetic energy on Pt, 30% on Te and 22% on O, and moves the atoms mostly perpendicular to c."]}, "run_times": {"this_property": ["r²SCAN single point, 13 runs (9 atoms, 192 k-points): 17 to 28 s each on 4 vCPUs (AMD EPYC), summing to 5.1 min.", "r²SCAN single point, 34 runs (18 atoms, 96 k-points): 9 to 20 s each on 16 vCPUs (AMD EPYC), summing to 7.8 min.", "r²SCAN DFPT permittivity and Born charges with their ground state (9 atoms, 5×5×5 k-mesh, further k-points of its own for the field's response): 9 s on 16 vCPUs (AMD EPYC).", "phonopy, phonon spectrum and thermal properties from given force constants (9 atoms): 3 s on 4 vCPUs (Intel Xeon).", "phonopy, phonon density of states from given force constants (9 atoms): 2 s on 4 vCPUs (Intel Xeon).", "phonopy, phonon dispersion from given force constants (9 atoms): 1 s on 4 vCPUs (Intel Xeon).", "Together these used 2.5 vCPU-hours."]}}